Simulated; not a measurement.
{"formula": "Na3EuF6", "space_group": "R-3", "property": "refractive index and optical absorption", "method": {"name": "r²SCAN by independent particles, moved to HSE06's gap, without excitons, local fields, phonons or spin–orbit coupling", "program": "dft", "known_error": "We have no test on magnets, and in our tests on 54 other crystals with direct gaps over 1.2 eV, it missed the refractive index measured below the gap by 3% on average."}, "notes": ["Spin–orbit coupling, which is left out, splits a partly filled f shell, and may change the gap and this spectrum markedly.", "The onsets share the error of HSE06's gap. We have no test on trivalent europium, whose empty 4f level may set the gap, and in our tests on three chalcogenides of divalent europium, whose gaps start from 4f levels, HSE06 was 1 to 1.5 eV narrower than the measured gap.", "Coordinates of k are in the reciprocal axes of the conventional cell.", "The remaining notes are on the crystal's structure and ground state.", "r²SCAN puts Eu's filled 4f levels too high, which narrows the gap of a compound of divalent Eu or closes it, and its volume can be 5% too small. It also binds trivalent Eu too weakly, by about 0.6 eV for each Eu atom beyond its usual error, in our test against measurement.", "Beside the open 4f shell of trivalent Ce, Eu or Yb, the gap in r²SCAN usually opens at the 4f levels, and was 4 to 8 times too narrow in our tests on five oxides.", "r²SCAN can choose the wrong magnetic order, or give one to a crystal that really has none."], "caution": "Some of these results are doubtful; see the notes after them.", "structure": {"cell": {"a": 5.71, "c": 16.254}, "sites": [["Na", "3a", 0, 0, 0], ["Na", "6c", 0, 0, 0.3017], ["Eu", "3b", 0, 0, 0.5], ["F", "18f", 0.0192, 0.3036, 0.5909]], "relaxed_in": "r²SCAN", "starting_structure": "a calculated one, made by putting other elements into a structure from the Materials Project or the Crystallography Open Database and relaxing it with the learned potential PET-OMat"}, "values": {"refractive_index_at_long_wavelengths": 1.34, "electronic_permittivity": 1.81, "refractive_index_at_589_nm": 1.35, "refractive_index_at_589_nm_by_polarisation": {"across c": 1.34, "along c": 1.37}, "birefringence_at_long_wavelengths": 0.028, "birefringence_at_589_nm": 0.029, "abbe_number": 110, "onset_of_direct_absorption_at_1_per_μm_eV": 7.11, "onset_above_band_gap_eV": 1.88, "onset_of_direct_absorption_at_10_per_μm_eV": 8.51, "direct_absorption_at_589_nm_per_μm": 0, "efficiency_of_an_ideal_solar_cell_0.5_μm_thick_by_direct_absorption_percent": 0.0}, "ground_state": {"method": "r²SCAN", "program": "dft", "energy_above_hull_meV_per_atom": 74, "magnetic_order": "ferromagnetic", "kind_of_order_is_decided_in_this_method": false}, "notes_on_the_results": {"notes": ["Every transition is moved up by 4.28 eV, which makes the least direct gap 5.24 eV, as in HSE06. That is also its band gap, to within 0.02 eV.", "The transition across r²SCAN's least direct gap, at the zone-boundary point k = (0.5, 0, 0.5), is forbidden or nearly so: its Kane energy 2|p|²/m is under 0.01 eV. No transition at that point up to 3.0 eV higher has a mean Kane energy of 1 eV.", "Direct absorption that is under 1 per μm, but can still matter in a thick piece, begins at the least direct gap of 5.24 eV.", "Some polarisation reaches 1 per μm at 5.27 eV, but from 5.34 to 7.09 eV none does, and only at 7.19 eV do they all. By axis, it is first reached at 7.14 eV across c and 5.27 eV along c. In between, the strongest absorption falls back to 0.00 per μm, at 6.53 eV.", "Up to 12 eV, the mean ε₂, smoothed by 0.1 eV, has a peak of 0.47 at 8.7 eV.", "The shift exceeds the gap that it corrects, so the strength of the absorption near the edge is uncertain. Where that absorption is strong, the index is uncertain too, even at long wavelengths. In a magnet one shift for all transitions is crude, and those within an ion's own shell, which colour many such crystals, are missing. Its magnetic order, with its orbitals, has less symmetry than the given structure, and so adds to any difference between polarisations. Domains, or warmth, would average that part out. r²SCAN misplaces the f levels of Eu, so the transitions from or to them are unreliable.", "A weaker band lies below the main absorption, and the onset at 1 per μm may be either's.", "The remaining notes are on the crystal's structure and ground state.", "Its Eu has a moment of about 6 μB, which marks it as trivalent, or nearly so. The real trivalent ion has no moment in its ground state, since its orbital moment, which is left out here, cancels its spin. r²SCAN also puts its one empty majority-spin 4f level at or just above the Fermi level, which closes any real gap or makes it far too narrow.", "The magnetic order is undecided, since the lowest states are too close to rank with confidence.", "A distortion to a lower symmetry strains the crystal by up to 0.7% and shifts atoms by up to 0.02 Å, which is averaged out in the structure that is given."]}, "run_times": {"this_property": ["HSE06 single point with band energies (10 atoms, 60 k-points, bands at 8 k-points, spin-polarised): 27 s on 16 vCPUs (AMD EPYC).", "r²SCAN single point with independent-particle optics (10 atoms, 294 k-points, 91 bands, k·p interpolation between the k-points, spin-polarised): 26 s on 16 vCPUs (AMD EPYC).", "r²SCAN single point with independent-particle optics (10 atoms, 294 k-points, 1 k-point for the optics, 26 empty bands, spin-polarised): 49 s on 16 vCPUs (AMD EPYC).", "Together these used 27 vCPU-minutes."]}}